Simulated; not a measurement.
{"formula": "TiSnS2", "space_group": "R-3m", "property": "Mössbauer parameters", "of": {"nucleus": "119Sn"}, "method": {"name": "r²SCAN", "program": "dft", "known_error": "In our tests its isomer shifts missed 27 measured ones by 0.12 mm/s on average, and its splittings were typically a quarter off, and too large for tin(II)."}, "notes": ["The parameters are for atoms at rest. Velocities are for the γ ray of 23.87 keV. The splitting has the sign of eQVzz, for the excited level's tabulated quadrupole moment Q of −132 mb (Stone, IAEA, INDC(NDS)-0833, 2021).", "The isomer shift is against CaSnO₃ or SnO₂, from the density at the nucleus by a straight line that is fitted to the measured shifts of 27 sites. How well it ranks similar crystals hasn't been tested.", "Spin–orbit coupling is left out, which can move the gradients at and beside Sn. In our tests it moved some heavy elements' by next to nothing, and Bi's in Bi₂Se₃ by over half."], "values": {"sites": {"Sn": {"isomer_shift_mm_per_s": 3.08, "quadrupole_splitting_mm_per_s": -1.29, "Vzz_1e21_V_per_m2": 15.5, "asymmetry": 0, "Vzz_axis": "along c (towards a neighbouring S)"}}}, "structure": {"cell": {"a": 3.397, "c": 25.475}, "sites": [["Ti", "3a", 0, 0, 0], ["Sn", "3b", 0, 0, 0.5], ["S", "6c", 0, 0, 0.3897]], "relaxed_in": "r²SCAN", "starting_structure": "a calculated one from the Alexandria database"}, "ground_state": {"method": "r²SCAN", "program": "dft", "energy_above_hull_meV_per_atom": 35, "magnetic_order": "none"}, "notes_on_the_results": {"notes": ["By Löwdin's projections, Sn's valence shell holds 1.72 s and 2.08 p electrons, of which the p orbital along the axis of Vzz holds 0.54 electrons, and the two across it 0.77 each on average. These counts move charge from anions to cations, so they compare only between sites with like neighbours, and to about 0.03 electron. In our tests such counts followed large changes of a gradient, but not always those of about 10%. In a few test crystals an s electron was worth about +3.6 mm/s of shift, and a p electron −0.4."]}, "run_times": {"this_property": ["r²SCAN single point with electric field gradients, 2 runs (4 atoms): 9 s (5,488 k-points) and 18 s (16,000 k-points) on 16 vCPUs (AMD EPYC).", "r²SCAN single point (4 atoms, 2,646 k-points): 17 s on 4 vCPUs (AMD EPYC).", "Together these used 8.3 vCPU-minutes."]}}